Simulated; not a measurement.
{"formula": "V5CrAl2", "space_group": "I4/mmm", "property": "electric field gradients and quadrupole couplings", "method": {"name": "r²SCAN", "program": "our DFT code", "known_error": "In our tests on 74 crystals, none a known magnet or with a U, 83 quadrupole couplings lay typically 10% from the measured ones, but small ones can be far off, and in four salts with nearly degenerate d orbitals Fe's Mössbauer splittings were mostly 1.6 to 3 times too large."}, "notes": ["The gradients are for atoms at rest. Vzz is the tensor's principal value of largest size. A coupling is the size of eQVzz/h, for the isotope's tabulated quadrupole moment Q (Stone, IAEA, INDC(NDS)-0833, 2021). A site's number counts its element's sites in the structure's order.", "The gradients are those of the magnetic state, whose order, uneven filling of the orbitals or slight distortion can give a site a gradient or an asymmetry that the structure's symmetry forbids. Where it makes a site's atoms differ, the largest is given. An NQR line leaves out the hyperfine field of that order, which would split it.", "The remaining notes are on the crystal's structure and ground state.", "r²SCAN puts the magnetic metals Cr, Fe and Co too low in energy beside many of their compounds, so one that has been made can seem unstable, most of all where that element is among its competing phases.", "r²SCAN can give a metal moments that are too large, or that the real one lacks, and can choose the wrong order."], "caution": "Some of these results are doubtful; see the notes after them.", "structure": {"cell": {"a": 4.302, "c": 11.774}, "sites": [["V", "2a", 0, 0, 0], ["V", "8g", 0, 0.5, 0.1133], ["Cr", "2b", 0, 0, 0.5], ["Al", "4e", 0, 0, 0.2501]], "relaxed_in": "r²SCAN", "starting_structure": "a calculated one from the Alexandria database"}, "values": {"sites": {"V1": {"Vzz_1e21_V_per_m2": 2.95, "asymmetry": 0.0, "isotope": "51V", "quadrupole_coupling_size_MHz": 3.71, "highest_NQR_line_MHz": 0.794}, "V2": {"Vzz_1e21_V_per_m2": -1.35, "asymmetry": 0.23, "isotope": "51V", "quadrupole_coupling_size_MHz": 1.69, "highest_NQR_line_MHz": 0.361}, "Cr": {"Vzz_1e21_V_per_m2": 3.74, "asymmetry": 0.0, "isotope": "53Cr", "quadrupole_coupling_size_MHz": 13.6, "highest_NQR_line_MHz": 6.79}, "Al": {"Vzz_1e21_V_per_m2": -1.13, "asymmetry": 0.0, "Vzz_axis": "along c (along its bonds to Cr and V)", "isotope": "27Al", "quadrupole_coupling_size_MHz": 4.02, "highest_NQR_line_MHz": 1.21}}}, "ground_state": {"method": "r²SCAN", "program": "our DFT code", "energy_above_hull_meV_per_atom": 99, "magnetic_order": "antiferromagnetic"}, "repeats": [{"of": "a calculation of field gradients", "report": ["Electric field gradients at Al, by VASP in r²SCAN, for the crystal at rest. Vzz is the tensor's principal value of largest size, in 10²¹ V/m², and η its asymmetry. C_Q is the size of eQVzz/h, for ²⁷Al, which has spin 5/2 and Q = +146.6 mb. Every atom is held where it was in our DFT code's calculation of the field gradients.", "Al: Vzz = −1.10 along c (along its bonds to Cr and V) and η = 0, so ²⁷Al has C_Q = 3.91 MHz and its highest NQR line at 1.17 MHz.", "Vzz at other sites: V1 +3.03, V2 −1.34, Cr +3.94.", "In our tests in r²SCAN, gradients of over 10²¹ V/m² differed between the two codes by 2.5% in the median, and by 14% or more at one site in ten.", "The number of sites follows from the structure, which the repeat holds, so it isn't checked."]}], "notes_on_the_results": {"notes": ["By Löwdin's projections, Al's p orbital along the axis of Vzz holds 0.96 electrons, and the two across it 0.85 each on average. These counts move charge from anions to cations, so they compare only between sites with like neighbours, and to about 0.03 electron. In our tests an imbalance of under 0.2 electron followed the gradient poorly.", "At V1, V2 and Cr, a coarser mesh of k-points may change the gradient by up to a quarter, or by 0.04 × 10²¹ V/m² where it is small."]}, "run_times": {"this_property": ["Our DFT code, r²SCAN single point with electric field gradients, 2 runs (8 atoms, spin-polarised): 55 s (1,728 k-points) and 2.0 min (4,000 k-points) on 16 vCPUs (AMD EPYC).", "Our DFT code, r²SCAN single point (8 atoms, 864 k-points, spin-polarised): 2.1 min on 4 vCPUs (AMD EPYC).", "Together these used 54 vCPU-minutes."]}}